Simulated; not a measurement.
{"formula": "Ca3Y3MnS8", "space_group": "R-3m", "property": "Bader charges", "method": {"name": "r²SCAN, with Bader's analysis of the density", "program": "our DFT code", "known_error": "In our tests on over 100 crystals, our DFT code's and VASP's mean charges of an element differed by 0.01 e in the median, and by about 0.3 e at most, in perchlorates, where our DFT code's match a calculation with all the electrons."}, "notes": ["Sites are numbered by element in the order of the structure's list, and are given only where an element's atoms differ by 0.05 e or more.", "A Bader charge is not an oxidation state: in a salt it's usually smaller, and in an alloy it also counts how the atoms share the space.", "Our own script averages the atoms' charges, and gives any maximum of the density on a bond between two like atoms of a non-metal or metalloid to those atoms.", "Electrons between the atoms, as in an electride, count as an atom's unless the density has a maximum there.", "The remaining notes are on the crystal's structure and ground state.", "Without a U, r²SCAN can turn an insulating sulfide or selenide with moments into a metal, as r²SCAN did GaV₄S₈ in our tests, though most such metals had no gap in HSE06 either.", "r²SCAN can give a metal moments that are too large, or that the real one lacks, and can choose the wrong order."], "caution": "The crystal's structure or ground state is in some doubt; see the notes after the results.", "values": {"mean_charges_e": {"Ca": 1.49, "Y": 1.96, "Mn": 1.27, "S": -1.45}, "charges_of_unlike_sites_e": {"S1": -1.53, "S2": -1.43}, "mean_basin_volumes_Å3": {"Ca": 13.2, "Y": 14.7, "Mn": 12.0, "S": 31.0}}, "structure": {"cell": {"a": 7.824, "c": 19.51}, "sites": [["Ca", "9d", 0.5, 0, 0.5], ["Y", "9e", 0.5, 0, 0], ["Mn", "3a", 0, 0, 0], ["S", "6c", 0, 0, 0.252], ["S", "18h", 0.1617, 0.8383, 0.0774]], "relaxed_in": "r²SCAN", "starting_structure": "a calculated one from the Alexandria database"}, "ground_state": {"method": "r²SCAN", "program": "our DFT code", "energy_above_hull_meV_per_atom": 53, "magnetic_order": "antiferromagnetic", "kind_of_order_is_decided_in_this_method": false}, "notes_on_the_results": {"notes": ["The remaining notes are on the crystal's structure and ground state.", "The magnetic order is undecided, since the lowest states are too close to rank with confidence.", "The ground state's Fermi level lies about 0.5 eV above a gap of about 0.8 eV, with 2 electrons between them for every 30 atoms."]}, "run_times": {"this_property": ["Our DFT code, r²SCAN single point with Bader charges (30 atoms, 200 k-points, spin-polarised): 70 s on 16 vCPUs (Intel Xeon)."]}}